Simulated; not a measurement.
{"material": "amorphous Zr₁O₁.₂₂N₀.₅₂ on Si₃Ge", "family": "amorphous insulators on silicon, germanium and other cubic channels", "design": {"channel": "Si3Ge", "host": "Zr", "guest": null, "share": 0.2, "nitrogen": 0.3}, "what": "one periodic stack of amorphous Zr₁O₁.₂₂N₀.₅₂ and Si₃Ge(001), with two interfaces", "formula": "Zr42Ge24N26O61Si64", "method": "A stack is periodic, with two abrupt interfaces on Si₃Ge(001), and has no native oxide, interlayer, hydrogen or fixed charge. The insulator has just enough extra anions to take the electrons of the faces' cut bonds. The channel is an unstrained, ordered cell of eight atoms, and not a random alloy. The insulator was melted and quenched between the faces by the learned potential PET-MAD, with every mass set to 25 u, under restraints that keep the channel whole, its back bonds free of anions, the anions apart and the film unpolarised. Then r²SCAN relaxed it for up to about eight steps at one k-point, with the channel's inner planes held, and lined up the two sides by the potentials at their atoms. The insulator's edges are medians over 6 cells of the glass alone, which PET-MAD quenched and r²SCAN relaxed. They are from PBE0 with 1/ε∞ of exact exchange, in one snapshot of PET-MAD's zero-point and 300 K vibrations. The channel's edges are HSE06's at r²SCAN's lattice, with the valence edge raised as spin–orbit coupling raises r²SCAN's. The code is our DFT code, but for the channel's lattice and spin–orbit shift and the glass's ε∞, which are VASP's.", "check_against_measurements": {"summary": "This method failed its check, against internal photoemission from one group on 12 channels and photoemission from seven groups on silicon. Between channels, a change in the insulator's conduction edge over the channel's valence edge was 0.68 eV off (root mean square), where 0.5 was allowed and predicting no change gives 0.70. A change of insulator was 0.69 eV off for electrons, against 0.64, and 0.87 for holes, against 0.92. Without silica, both were about twice as far off as predicting no change. Against internal photoemission, the conduction edges of insulators other than silica lay 0.5 eV too low on silicon, on average, and 0.5 eV too high on germanium. Barriers for holes were 0.7 eV too high on average, and Al₂O₃'s and HfO₂'s on silicon 0.9 to 2.3 eV too high. Nine of the alloy channels weren't compared, SiGe among them. The channel's gap, which the barrier for electrons subtracts, is unchecked, as are the density, the permittivity and the bonds.", "properties": {}}, "caveats": ["The potential feels no long-range field, and it sets where the ions near the interface end up, and so the interface's dipole. Melting eight pairs again in r²SCAN moved their mean barriers by up to 0.7 eV, and the standard errors leave that out.", "A stack has a gap if r²SCAN gives it over 0.3 eV at its one k-point. The others are averaged in, and the mean is unsound if they are the majority.", "By our own rule, a cell is partly crystallised if its cations' strongest Bragg peak is over half a perfect crystal's. Glassy ones have 0.15 to 0.4 of it, and some lie between.", "The hybrid's gaps of these glasses can miss those of real films by about 2 eV either way. Silica's is 9.9 eV against a measured 8.9 (Afanas'ev and Stesmans, 2000)."], "against_photoemission": "This very pair wasn't compared. In the check's ZrO₂ on Si, the insulator's conduction edge over the channel's valence edge is 0.57 eV below the median of 3 series of measurements (whose values span 1.0 eV), and the barrier for holes is 0.30 eV above the median of 3 series of measurements (whose values span 0.6 eV). Nitrogen moves the valence edge, and this design may miss by another amount.", "this_stack": {"electron_barrier_ev": null, "hole_barrier_ev": null, "r2scan_gap_at_one_k_point_ev": 1.174}, "mean_of_all_stacks": {"electron_barrier_ev": null, "hole_barrier_ev": null, "percent_with_a_gap": 80.0}, "partly_crystallised": false, "strongest_bragg_peak_of_the_cations": 0.24, "mean_atom_of_the_channel_faces": {"bonds_to_insulator_anions": 2.0, "bonds_to_insulator_cations": 0.0, "bonds_along_the_face": 0.0, "share_with_under_four_bonds": 0.0}, "largest_force_left_ev_angstrom": 0.094, "quench_ps": 13.8, "structure_from_learned_potential": {"lattice_angstrom": [[10.99, 0.0, 0.0], [0.0, 10.99, 0.0], [0.0, 0.0, 29.987]], "sites_fractional": [["Si", 0.9849, 0.9723, 0.4587], ["Si", 0.2748, 0.2852, 0.457], ["Si", 0.0166, 0.5221, 0.4564], ["Si", 0.2266, 0.7242, 0.4618], ["Si", 0.5086, 0.0282, 0.459], ["Si", 0.7254, 0.2347, 0.4627], ["Si", 0.4825, 0.4945, 0.4608], ["Si", 0.7777, 0.7675, 0.46], ["Ge", 0.1246, 0.3793, 0.4121], ["Si", 0.3753, 0.1352, 0.4128], ["Ge", 0.1242, 0.8662, 0.4131], ["Si", 0.3749, 0.6304, 0.4145], ["Ge", 0.6229, 0.3776, 0.4153], ["Si", 0.8792, 0.13, 0.4187], ["Ge", 0.6211, 0.8742, 0.4175], ["Si", 0.8802, 0.6327, 0.4116], ["Si", 0.9982, 0.2495, 0.3684], ["Ge", 0.2517, 0.0009, 0.3682], ["Si", 0.001, 0.7499, 0.3645], ["Ge", 0.2538, 0.5044, 0.366], ["Si", 0.5013, 0.2532, 0.3663], ["Ge", 0.7515, 0.0029, 0.3694], ["Si", 0.4996, 0.7524, 0.3683], ["Ge", 0.7527, 0.5013, 0.368], ["Si", 0.1236, 0.1264, 0.3207], ["Si", 0.3764, 0.3736, 0.3207], ["Si", 0.1236, 0.6264, 0.3207], ["Si", 0.3764, 0.8736, 0.3207], ["Si", 0.6236, 0.1264, 0.3207], ["Si", 0.8764, 0.3736, 0.3207], ["Si", 0.6236, 0.6264, 0.3207], ["Si", 0.8764, 0.8736, 0.3207], ["Si", 0.9986, 0.0014, 0.2759], ["Si", 0.2514, 0.2486, 0.2759], ["Si", 0.9986, 0.5014, 0.2759], ["Si", 0.2514, 0.7486, 0.2759], ["Si", 0.4986, 0.0014, 0.2759], ["Si", 0.7514, 0.2486, 0.2759], ["Si", 0.4986, 0.5014, 0.2759], ["Si", 0.7514, 0.7486, 0.2759], ["Ge", 0.1236, 0.3736, 0.2301], ["Si", 0.3764, 0.1264, 0.2301], ["Ge", 0.1236, 0.8736, 0.2301], ["Si", 0.3764, 0.6264, 0.2301], ["Ge", 0.6236, 0.3736, 0.2301], ["Si", 0.8764, 0.1264, 0.2301], ["Ge", 0.6236, 0.8736, 0.2301], ["Si", 0.8764, 0.6264, 0.2301], ["Si", 0.9986, 0.2486, 0.1832], ["Ge", 0.2514, 0.0014, 0.1832], ["Si", 0.9986, 0.7486, 0.1832], ["Ge", 0.2514, 0.5014, 0.1832], ["Si", 0.4986, 0.2486, 0.1832], ["Ge", 0.7514, 0.0014, 0.1832], ["Si", 0.4986, 0.7486, 0.1832], ["Ge", 0.7514, 0.5014, 0.1832], ["Si", 0.1236, 0.1264, 0.1374], ["Si", 0.3764, 0.3736, 0.1374], ["Si", 0.1236, 0.6264, 0.1374], ["Si", 0.3764, 0.8736, 0.1374], ["Si", 0.6236, 0.1264, 0.1374], ["Si", 0.8764, 0.3736, 0.1374], ["Si", 0.6236, 0.6264, 0.1374], ["Si", 0.8764, 0.8736, 0.1374], ["Si", 0.999, 0.0009, 0.0914], ["Si", 0.2481, 0.2536, 0.0931], ["Si", 0.9957, 0.5075, 0.0907], ["Si", 0.2457, 0.7521, 0.091], ["Si", 0.4968, 0.0038, 0.0923], ["Si", 0.7497, 0.2515, 0.0913], ["Si", 0.5001, 0.5003, 0.0951], ["Si", 0.7482, 0.7546, 0.0925], ["Ge", 0.1264, 0.3834, 0.0457], ["Si", 0.3706, 0.1287, 0.0482], ["Ge", 0.1125, 0.8682, 0.042], ["Si", 0.3854, 0.6305, 0.051], ["Ge", 0.6198, 0.3793, 0.0468], ["Si", 0.8823, 0.1356, 0.046], ["Ge", 0.6233, 0.8825, 0.0458], ["Si", 0.8753, 0.6404, 0.0453], ["Si", 0.0281, 0.2374, 0.0013], ["Ge", 0.2303, 0.0175, 0.9999], ["Si", 0.9626, 0.7764, 0.9916], ["Ge", 0.2812, 0.4968, 0.9998], ["Si", 0.4724, 0.2716, 0.0049], ["Ge", 0.7695, 0.9963, 0.9997], ["Si", 0.517, 0.7349, 0.0039], ["Ge", 0.7286, 0.532, 0.0011], ["Zr", 0.7771, 0.7837, 0.7088], ["O", 0.8648, 0.134, 0.696], ["O", 0.7686, 0.7883, 0.6331], ["Zr", 0.7234, 0.0851, 0.7392], ["O", 0.6322, 0.1174, 0.4759], ["O", 0.7725, 0.2654, 0.7672], ["N", 0.5455, 0.3995, 0.6196], ["O", 0.872, 0.8801, 0.4715], ["O", 0.1264, 0.8855, 0.6769], ["Zr", 0.0082, 0.5236, 0.6452], ["O", 0.6141, 0.6381, 0.9827], ["O", 0.6523, 0.4494, 0.7135], ["Zr", 0.4912, 0.2, 0.8187], ["Zr", 0.4364, 0.7425, 0.7289], ["Zr", 0.2693, 0.8164, 0.646], ["Zr", 0.3369, 0.5009, 0.7728], ["O", 0.3493, 0.6626, 0.6756], ["N", 0.5221, 0.5379, 0.5133], ["O", 0.312, 0.588, 0.5756], ["Zr", 0.2301, 0.298, 0.7053], ["Zr", 0.533, 0.3068, 0.7204], ["O", 0.4737, 0.0989, 0.8792], ["Zr", 0.7745, 0.0918, 0.6353], ["O", 0.3813, 0.8657, 0.8657], ["N", 0.5131, 0.3463, 0.8772], ["O", 0.2694, 0.9822, 0.9444], ["Zr", 0.6181, 0.0253, 0.5477], ["O", 0.7195, 0.0592, 0.9448], ["O", 0.1187, 0.6191, 0.4807], ["O", 0.6615, 0.1496, 0.8357], ["N", 0.5824, 0.0411, 0.6128], ["N", 0.0185, 0.2735, 0.8377], ["N", 0.7652, 0.4895, 0.5827], ["Zr", 0.1328, 0.1442, 0.7969], ["N", 0.5383, 0.1325, 0.7534], ["O", 0.1285, 0.8625, 0.5818], ["N", 0.403, 0.9038, 0.6866], ["O", 0.7883, 0.4895, 0.948], ["O", 0.0595, 0.9964, 0.5047], ["Zr", 0.7989, 0.474, 0.7567], ["O", 0.2297, 0.2632, 0.5078], ["N", 0.5071, 0.6499, 0.8753], ["O", 0.1219, 0.134, 0.9856], ["O", 0.3735, 0.3638, 0.9795], ["O", 0.6178, 0.8364, 0.5621], ["O", 0.7003, 0.9653, 0.6856], ["O", 0.5951, 0.7456, 0.6973], ["Zr", 0.1832, 0.282, 0.5699], ["N", 0.0398, 0.7675, 0.8072], ["Zr", 0.3742, 0.0434, 0.7338], ["Zr", 0.0259, 0.6946, 0.8815], ["N", 0.5348, 0.6502, 0.6077], ["Zr", 0.8948, 0.3717, 0.5531], ["N", 0.2029, 0.7181, 0.874], ["O", 0.1978, 0.0977, 0.5787], ["N", 0.2708, 0.7724, 0.5133], ["O", 0.99, 0.4941, 0.7712], ["O", 0.7353, 0.4766, 0.8213], ["Zr", 0.982, 0.8053, 0.6315], ["N", 0.3845, 0.861, 0.5928], ["O", 0.8187, 0.2659, 0.6099], ["O", 0.022, 0.7053, 0.9495], ["Zr", 0.3602, 0.7067, 0.9106], ["Zr", 0.9057, 0.9058, 0.8046], ["N", 0.1631, 0.9895, 0.8371], ["O", 0.5429, 0.2261, 0.5565], ["Zr", 0.2899, 0.9463, 0.5445], ["O", 0.5433, 0.2139, 0.9639], ["O", 0.3813, 0.3852, 0.4643], ["O", 0.7473, 0.6987, 0.5059], ["Zr", 0.7593, 0.6842, 0.5735], ["Zr", 0.0154, 0.0266, 0.7054], ["Zr", 0.4577, 0.7031, 0.5505], ["Zr", 0.4031, 0.5258, 0.6311], ["O", 0.3328, 0.1212, 0.8005], ["N", 0.449, 0.9914, 0.5093], ["O", 0.8043, 0.0448, 0.5623], ["O", 0.874, 0.7917, 0.8683], ["O", 0.3909, 0.1978, 0.6873], ["N", 0.9515, 0.0002, 0.6333], ["Zr", 0.5643, 0.5015, 0.8362], ["Zr", 0.0101, 0.6712, 0.7491], ["O", 0.2333, 0.6534, 0.7619], ["N", 0.1797, 0.1144, 0.7257], ["N", 0.6409, 0.2242, 0.6714], ["N", 0.9483, 0.6909, 0.5756], ["O", 0.8755, 0.4468, 0.6834], ["O", 0.3955, 0.8725, 0.778], ["Zr", 0.0981, 0.4246, 0.8201], ["O", 0.4882, 0.3722, 0.7871], ["O", 0.6386, 0.8805, 0.8718], ["O", 0.9515, 0.4537, 0.4971], ["N", 0.9544, 0.0783, 0.7783], ["Zr", 0.7263, 0.3888, 0.6496], ["N", 0.9546, 0.6804, 0.6812], ["Zr", 0.4886, 0.2149, 0.6227], ["O", 0.2607, 0.2289, 0.8902], ["Zr", 0.5629, 0.8562, 0.6358], ["O", 0.2911, 0.5432, 0.941], ["N", 0.861, 0.8786, 0.9707], ["O", 0.9851, 0.3089, 0.9568], ["Zr", 0.6048, 0.4047, 0.5525], ["O", 0.2852, 0.467, 0.8431], ["O", 0.4262, 0.7865, 0.9662], ["Zr", 0.0026, 0.0409, 0.5686], ["Zr", 0.8492, 0.1951, 0.8246], ["O", 0.734, 0.9164, 0.773], ["O", 0.7879, 0.272, 0.8888], ["O", 0.865, 0.0271, 0.8589], ["Zr", 0.2211, 0.8182, 0.8177], ["O", 0.7478, 0.3066, 0.5112], ["N", 0.8172, 0.6584, 0.7561], ["O", 0.3804, 0.4301, 0.7075], ["O", 0.1264, 0.4131, 0.6727], ["Zr", 0.7873, 0.9179, 0.9036], ["Zr", 0.6225, 0.1883, 0.9057], ["Zr", 0.5241, 0.7967, 0.8326], ["O", 0.1427, 0.6677, 0.6277], ["Zr", 0.345, 0.3804, 0.9012], ["O", 0.0614, 0.4413, 0.5817], ["Zr", 0.136, 0.6765, 0.5588], ["Zr", 0.2964, 0.044, 0.8841], ["N", 0.207, 0.3454, 0.77], ["Zr", 0.8984, 0.3961, 0.911], ["O", 0.0044, 0.5139, 0.8744], ["O", 0.9394, 0.8723, 0.7327], ["O", 0.3177, 0.3249, 0.6127], ["O", 0.0054, 0.2202, 0.5571], ["N", 0.4867, 0.6279, 0.785]]}, "structure_after_r2scan": {"lattice_angstrom": [[10.99, 0.0, 0.0], [0.0, 10.99, 0.0], [0.0, 0.0, 29.987]], "sites_fractional": [["Si", 0.9941, 0.9718, 0.4537], ["Si", 0.2796, 0.2784, 0.4582], ["Si", 0.0122, 0.5133, 0.456], ["Si", 0.2276, 0.7122, 0.4596], ["Si", 0.5052, 0.0196, 0.4571], ["Si", 0.7208, 0.2224, 0.4618], ["Si", 0.4806, 0.4927, 0.4625], ["Si", 0.788, 0.7706, 0.4594], ["Ge", 0.1256, 0.372, 0.4137], ["Si", 0.377, 0.1333, 0.4118], ["Ge", 0.129, 0.8592, 0.4106], ["Si", 0.3765, 0.6235, 0.4136], ["Ge", 0.6213, 0.3739, 0.4166], ["Si", 0.8795, 0.1276, 0.4176], ["Ge", 0.6228, 0.869, 0.4178], ["Si", 0.8802, 0.6291, 0.4114], ["Si", 0.9978, 0.2481, 0.3678], ["Ge", 0.2526, 0.0007, 0.367], ["Si", 0.9995, 0.7464, 0.3636], ["Ge", 0.2513, 0.5001, 0.366], ["Si", 0.501, 0.2533, 0.3657], ["Ge", 0.7509, 0.0007, 0.3689], ["Si", 0.4999, 0.7497, 0.3678], ["Ge", 0.7503, 0.4993, 0.3678], ["Si", 0.1236, 0.1264, 0.3207], ["Si", 0.3764, 0.3736, 0.3207], ["Si", 0.1236, 0.6264, 0.3207], ["Si", 0.3764, 0.8736, 0.3207], ["Si", 0.6236, 0.1264, 0.3207], ["Si", 0.8764, 0.3736, 0.3207], ["Si", 0.6236, 0.6264, 0.3207], ["Si", 0.8764, 0.8736, 0.3207], ["Si", 0.9986, 0.0014, 0.2759], ["Si", 0.2514, 0.2486, 0.2759], ["Si", 0.9986, 0.5014, 0.2759], ["Si", 0.2514, 0.7486, 0.2759], ["Si", 0.4986, 0.0014, 0.2759], ["Si", 0.7514, 0.2486, 0.2759], ["Si", 0.4986, 0.5014, 0.2759], ["Si", 0.7514, 0.7486, 0.2759], ["Ge", 0.1236, 0.3736, 0.2301], ["Si", 0.3764, 0.1264, 0.2301], ["Ge", 0.1236, 0.8736, 0.2301], ["Si", 0.3764, 0.6264, 0.2301], ["Ge", 0.6236, 0.3736, 0.2301], ["Si", 0.8764, 0.1264, 0.2301], ["Ge", 0.6236, 0.8736, 0.2301], ["Si", 0.8764, 0.6264, 0.2301], ["Si", 0.9986, 0.2486, 0.1832], ["Ge", 0.2514, 0.0014, 0.1832], ["Si", 0.9986, 0.7486, 0.1832], ["Ge", 0.2514, 0.5014, 0.1832], ["Si", 0.4986, 0.2486, 0.1832], ["Ge", 0.7514, 0.0014, 0.1832], ["Si", 0.4986, 0.7486, 0.1832], ["Ge", 0.7514, 0.5014, 0.1832], ["Si", 0.1236, 0.1264, 0.1374], ["Si", 0.3764, 0.3736, 0.1374], ["Si", 0.1236, 0.6264, 0.1374], ["Si", 0.3764, 0.8736, 0.1374], ["Si", 0.6236, 0.1264, 0.1374], ["Si", 0.8764, 0.3736, 0.1374], ["Si", 0.6236, 0.6264, 0.1374], ["Si", 0.8764, 0.8736, 0.1374], ["Si", 0.9999, 0.9984, 0.0908], ["Si", 0.2495, 0.2516, 0.093], ["Si", 0.9968, 0.5055, 0.091], ["Si", 0.2457, 0.7504, 0.0909], ["Si", 0.4981, 0.0017, 0.0923], ["Si", 0.7508, 0.2496, 0.0913], ["Si", 0.5018, 0.4983, 0.0951], ["Si", 0.7481, 0.7537, 0.0923], ["Ge", 0.1252, 0.3794, 0.0458], ["Si", 0.371, 0.124, 0.048], ["Ge", 0.1116, 0.8628, 0.0406], ["Si", 0.3833, 0.6258, 0.0513], ["Ge", 0.6208, 0.3756, 0.0466], ["Si", 0.8797, 0.1302, 0.0452], ["Ge", 0.6224, 0.8801, 0.0449], ["Si", 0.8738, 0.6354, 0.0456], ["Si", 0.0276, 0.2315, 0.0019], ["Ge", 0.2301, 0.0133, 0.0002], ["Si", 0.9594, 0.7659, 0.991], ["Ge", 0.282, 0.4872, 0.0012], ["Si", 0.4755, 0.2652, 0.0054], ["Ge", 0.7713, 0.988, 0.9982], ["Si", 0.5163, 0.7288, 0.0046], ["Ge", 0.7286, 0.5275, 0.0011], ["Zr", 0.7955, 0.7683, 0.7058], ["O", 0.868, 0.1186, 0.6913], ["O", 0.7729, 0.7616, 0.6294], ["Zr", 0.7366, 0.0669, 0.7377], ["O", 0.6274, 0.1061, 0.475], ["O", 0.7648, 0.2513, 0.765], ["N", 0.5179, 0.3915, 0.615], ["O", 0.8812, 0.8841, 0.4716], ["O", 0.137, 0.8784, 0.6677], ["Zr", 0.0181, 0.5122, 0.644], ["O", 0.6145, 0.6341, 0.983], ["O", 0.6537, 0.4332, 0.7099], ["Zr", 0.4921, 0.1829, 0.8183], ["Zr", 0.464, 0.7283, 0.7294], ["Zr", 0.2915, 0.7967, 0.6474], ["Zr", 0.3374, 0.489, 0.7603], ["O", 0.3376, 0.6248, 0.7012], ["N", 0.5199, 0.541, 0.5151], ["O", 0.2954, 0.5477, 0.5704], ["Zr", 0.2357, 0.2739, 0.6981], ["Zr", 0.5423, 0.2825, 0.7205], ["O", 0.4736, 0.0857, 0.8792], ["Zr", 0.7709, 0.079, 0.6318], ["O", 0.3786, 0.8537, 0.8677], ["N", 0.5091, 0.3304, 0.8767], ["O", 0.2658, 0.9711, 0.9448], ["Zr", 0.6001, 0.008, 0.5476], ["O", 0.7176, 0.0476, 0.9435], ["O", 0.1163, 0.6118, 0.4779], ["O", 0.6635, 0.1406, 0.8371], ["N", 0.5764, 0.0219, 0.6131], ["N", 0.0253, 0.2601, 0.8324], ["N", 0.7417, 0.4717, 0.579], ["Zr", 0.1312, 0.1349, 0.7926], ["N", 0.547, 0.1088, 0.754], ["O", 0.0816, 0.8363, 0.5649], ["N", 0.4232, 0.8831, 0.6871], ["O", 0.7883, 0.4846, 0.9479], ["O", 0.0786, 0.9965, 0.4975], ["Zr", 0.7909, 0.4603, 0.7569], ["O", 0.2339, 0.2384, 0.5075], ["N", 0.4908, 0.6304, 0.8763], ["O", 0.1219, 0.1292, 0.9857], ["O", 0.375, 0.357, 0.9809], ["O", 0.5989, 0.8032, 0.5662], ["O", 0.7078, 0.9471, 0.6824], ["O", 0.6175, 0.7232, 0.6955], ["Zr", 0.1672, 0.2473, 0.5681], ["N", 0.0408, 0.7557, 0.8062], ["Zr", 0.3817, 0.0234, 0.7348], ["Zr", 0.0212, 0.6789, 0.882], ["N", 0.4546, 0.6654, 0.6235], ["Zr", 0.8885, 0.3531, 0.5524], ["N", 0.1952, 0.7172, 0.8772], ["O", 0.1696, 0.0662, 0.5758], ["N", 0.2744, 0.7504, 0.5118], ["O", 0.9761, 0.4657, 0.7674], ["O", 0.7211, 0.466, 0.8193], ["Zr", 0.9979, 0.7908, 0.6285], ["N", 0.3512, 0.8603, 0.5883], ["O", 0.8134, 0.2523, 0.6071], ["O", 0.0148, 0.6867, 0.9501], ["Zr", 0.3513, 0.6975, 0.9136], ["Zr", 0.9145, 0.8969, 0.8038], ["N", 0.1599, 0.9811, 0.836], ["O", 0.5372, 0.2025, 0.5564], ["Zr", 0.2684, 0.9353, 0.5363], ["O", 0.5489, 0.2083, 0.9648], ["O", 0.3817, 0.3811, 0.4704], ["O", 0.7685, 0.7026, 0.5064], ["Zr", 0.7752, 0.6576, 0.5709], ["Zr", 0.0203, 0.0101, 0.6998], ["Zr", 0.4364, 0.693, 0.555], ["Zr", 0.366, 0.5045, 0.6358], ["O", 0.3351, 0.1032, 0.7988], ["N", 0.439, 0.9778, 0.506], ["O", 0.7868, 0.024, 0.5595], ["O", 0.8789, 0.785, 0.8674], ["O", 0.3982, 0.1707, 0.6895], ["N", 0.9455, 0.9789, 0.628], ["Zr", 0.5491, 0.4828, 0.8352], ["Zr", 0.0122, 0.6465, 0.7502], ["O", 0.1868, 0.5829, 0.7747], ["N", 0.1801, 0.0959, 0.7221], ["N", 0.638, 0.2136, 0.6666], ["N", 0.9573, 0.6321, 0.5832], ["O", 0.8784, 0.4302, 0.6739], ["O", 0.3924, 0.8509, 0.7782], ["Zr", 0.1088, 0.4163, 0.8137], ["O", 0.4829, 0.3543, 0.7849], ["O", 0.6409, 0.8593, 0.8692], ["O", 0.9512, 0.4495, 0.4988], ["N", 0.9491, 0.0713, 0.7749], ["Zr", 0.7183, 0.3795, 0.6457], ["N", 0.97, 0.6692, 0.6811], ["Zr", 0.4798, 0.1962, 0.6221], ["O", 0.261, 0.2137, 0.8936], ["Zr", 0.5773, 0.8378, 0.6374], ["O", 0.2808, 0.5335, 0.9427], ["N", 0.8608, 0.8695, 0.9692], ["O", 0.9858, 0.3048, 0.9576], ["Zr", 0.5863, 0.3895, 0.55], ["O", 0.2842, 0.4437, 0.8441], ["O", 0.4263, 0.7806, 0.9667], ["Zr", 0.9827, 0.0122, 0.5602], ["Zr", 0.8526, 0.186, 0.8234], ["O", 0.748, 0.902, 0.77], ["O", 0.7915, 0.265, 0.8889], ["O", 0.8669, 0.0193, 0.8573], ["Zr", 0.2155, 0.8115, 0.8198], ["O", 0.7421, 0.2925, 0.5099], ["N", 0.8198, 0.644, 0.7543], ["O", 0.3916, 0.3967, 0.7012], ["O", 0.1705, 0.4332, 0.6684], ["Zr", 0.7861, 0.9088, 0.9015], ["Zr", 0.6227, 0.1816, 0.9051], ["Zr", 0.5153, 0.776, 0.8351], ["O", 0.1633, 0.6638, 0.6243], ["Zr", 0.3395, 0.3694, 0.9013], ["O", 0.053, 0.395, 0.5858], ["Zr", 0.1391, 0.6502, 0.5553], ["Zr", 0.2945, 0.0341, 0.8845], ["N", 0.2114, 0.3256, 0.7636], ["Zr", 0.8992, 0.3905, 0.9111], ["O", 0.0043, 0.4993, 0.8707], ["O", 0.9561, 0.8591, 0.7309], ["O", 0.2933, 0.265, 0.6179], ["O", 0.9882, 0.1949, 0.5474], ["N", 0.4789, 0.61, 0.7846]]}, "definitions": "The barrier for holes is the channel's valence edge less the insulator's, and that for electrons is the insulator's conduction edge less the channel's. By our own rule, the glass's valence edge passes over one filled level for every 20 anions, which in oxides usually puts it 0.2 to 0.7 eV under the highest, and with nitrogen can put it further. Its conduction edge passes over up to as many empty levels that are spread over fewer than ten atoms.", "notes_on_the_results": {"why_null": "On silicon, melts by this potential put the conduction edges of Al₂O₃, AlN and ZrO₂ 0.9 to 1.7 eV below those from internal photoemission. Si₃Ge wasn't compared, but its faces are mostly silicon, so its barriers are left null too where the cations are mostly Al or mostly Zr."}, "run_times": ["r²SCAN and HSE06 on the channel's crystal in our DFT code (8 atoms): 120 s on 16 vCPUs (Intel Xeon).", "melt, quench and vibrations of the glass with PET-MAD, 6 runs (104 atoms): 971 to 1,063 s each on 4 vCPUs (Intel Xeon).", "r²SCAN relaxation of the glass in our DFT code, 6 runs (104 atoms): 170 to 737 s each on 16 vCPUs (AMD EPYC, Intel Xeon).", "levels of the glass in our DFT code, once with HSE06 and twice with dielectric-dependent PBE0, 6 runs (104 atoms): 196 to 288 s each on 16 vCPUs (AMD EPYC).", "melt and quench of the insulator on the channel with PET-MAD, 10 runs (217 atoms): 810 to 1,331 s each on 16 vCPUs (AMD EPYC, Intel Xeon).", "r²SCAN relaxation of the stack in our DFT code, 10 runs (217 atoms): 158 to 389 s each on 16 vCPUs (AMD EPYC, Intel Xeon)."]}